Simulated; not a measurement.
{"material": "TaSi₂ on Ga₂AsP(110)", "family": "semiconductors under one contact", "design": {"semiconductor": "Ga2AsP", "face": "(110)", "contact": "TaSi2"}, "name": "TaSi₂ on Ga₂AsP(110)", "semiconductor": "Ga2AsP", "semiconductor_face": "(110)", "contact": "TaSi2", "contact_structure": "CrSi₂ type", "contact_space_group": "P6_222", "spin": "none, so any magnetic order is left out", "terminating_element": null, "segregated_element": null, "method": "Periodic cells of alternating semiconductor and contact, each with two interfaces and its own orientation of the contact, which takes the strain. The learned potential PET-MAD chose each cell's endings and arrangement. Our DFT code then relaxed all but the semiconductor's middle in r²SCAN (PAW, 480 eV). A barrier joins r²SCAN's Fermi level to the bulk's HSE06 band edges through the electrostatic potential in that middle, with spin–orbit coupling in the valence edge. It and the interface energy are means of the cell's two interfaces. The interface energy is against the bulk semiconductor and the strained contact, whose strain energy is the learned potential's, at the chemical potentials given, which are in the middle of any range that is left free, and against the pure element for any added atoms. That with no reservoir has each cell at the potentials that favour it least, of those that the two crystals allow with the difference between the two mixed elements held as given. A relaxation has settled once its forces are under 0.12 eV/Å and the next step promises under 0.03 eV, or once they are under 0.35 eV/Å and two steps have gained under 0.03 eV.", "check_against_measurements": {"summary": "The calculated electron barriers were compared with 84 published values, for cleanly laid metals and a few silicides on 16 semiconductors, and their difference between two semiconductors under one contact was 0.42 eV off (root mean square), or 0.38 eV without two partly finished cases. Diamond, SiC, GaN and ZnO were then set aside, as their barriers had been 0.6 to 1.2 eV off in separate checks of changing the contact, and on the other eleven it was 0.30 eV off, against 0.58 eV for predicting none, with barriers that were 0.16 eV too low on average, and nearly 0.4 eV on ZnS, ZnTe and CdTe. The difference between two contacts on one III–V crystal was worse than predicting none, and so was that between two nitrides or other such compounds on Si or Ge. On Ge, counting a later comparison, six of the seven contacts that were calculated under 0.35 eV measure 0.49 to 0.60. The ordered alloys, InAs, GaSb, AlSb, AlP, BP, BAs, BeTe, CdSe, the polar faces of CdS, compound contacts on any of these but Si and Ge, hole barriers, interface energies and the effect of changing the face are unchecked.", "properties": {"electron barrier": {"bar": "missed, with an error in a change of 0.42 eV, against a bar of 0.40 and 1.50 for predicting no change, once two partly finished cases are counted", "least_change_taken_as_resolved": "0.45 eV"}}, "failed": {"a barrier's change between two contacts on one III–V crystal": "an error in a change of 0.22 eV, against a bar of 0.40 and 0.17 for predicting no change", "a barrier's change between two nitrides or other such compounds on Si or Ge": "an error in a change of 0.36 eV, against a bar of 0.40 and 0.26 for predicting no change"}}, "notes": ["arsenic's chemical potential is against its layers as r²SCAN relaxed them, which lie much further apart than in grey arsenic", "every interface is clean and at 0 K; the search lets the outer 3 to 4 Å of each crystal mix, which for a reactive metal can take up most or all of the contact, as that may be only 11 Å thick", "the search is short and can miss the lowest arrangement, and the barriers have no image lowering or band bending", "the k-mesh is shifted to leave out the zone's centre, so states at a band's very edge aren't sampled; a negative barrier means that the Fermi level lies in the band, and its size is rough", "VASP supplied the band edges' small steps from the k-mesh to the true extrema, and the spin–orbit shift", "the two mixed elements' chemical potentials differ as the energies of formation of GaAs and GaP do, or as nearly as the contact allows", "Ga₂AsP is an ordered crystal, which stands for the alloy with equal parts"], "electron_barrier_eV": 1.07, "hole_barrier_eV": 0.74, "hse06_band_gap_eV": 1.81, "interface_energy_J_per_m2": 1.5, "interface_energy_with_no_reservoir_J_per_m2": 1.79, "values_are": "means over the cells", "cells_without_a_result": 0, "barrier_standard_error_eV": 0.1, "barrier_standard_error_is": "from the 0.14 eV by which such a contact's cells usually scatter", "chemical_potentials_against_the_elements_eV": {"Ga": -0.44, "As": -0.44, "P": -0.59, "Ta": -0.69, "Si": -0.35}, "cells": [{"contact_face": "(10-10)", "contact_strains_percent": [3.9, 0.8], "area_angstrom2": 65.6, "formula": "As21Ga41P21Si37Ta22", "electron_barrier_eV": 1.02, "hole_barrier_eV": 0.79, "interface_energy_J_per_m2": 1.4, "rough_electron_barriers_at_the_semiconductors_upper_and_lower_faces_from_the_field_in_its_middle_eV": [1.17, 0.86], "k_mesh": [4, 4, 1], "largest_force_eV_per_angstrom": 0.045, "relaxation_settled": true, "thickest_mixed_layer_angstrom": 0.6, "contact_atoms": 59, "contact_atoms_over_3.6_angstrom_from_the_semiconductors": 37, "structure_from_the_learned_potential": {"lattice_angstrom": [[3.93, 5.561, 0.0], [-7.861, 5.561, 0.0], [-4.1, 0.027, 40.754]], "species": ["Ta", "Ta", "Si", "Si", "Si", "Si", "Si", "Si", "Ta", "Ta", "Ta", "Ta", "Si", "Si", "As", "Ga", "As", "Ga", "Ga", "As", "P", "Ga", "Ga", "P", "P", "Ga", "Ga", "Ga", "Ga", "As", "As", "As", "Ga", "P", "Ga", "P", "Ga", "P", "As", "Ga", "As", "Ga", "As", "Ga", "Ga", "P", "Ga", "P", "Ga", "P", "As", "Ga", "As", "Ga", "As", "Ga", "Ga", "P", "Ga", "P", "Ga", "P", "As", "Ga", "As", "Ga", "As", "Ga", "Ga", "P", "Ga", "P", "Ga", "P", "As", "As", "As", "Ga", "Ga", "Ga", "Ga", "P", "P", "P", "Ga", "Ga", "Ga", "As", "Ga", "Ga", "As", "As", "P", "P", "P", "Ga", "Ta", "Ta", "Ta", "Ta", "Ga", "Si", "Si", "Si", "Si", "Si", "Ta", "Ta", "Si", "Si", "Si", "Si", "Si", "Si", "Ta", "Ta", "Ta", "Ta", "Si", "Si", "Si", "Si", "Si", "Si", "Ta", "Ta", "Si", "Si", "Si", "Si", "Si", "Si", "Ta", "Ta", "Ta", "Ta", "Si", "Si", "Si", "Si", "Si", "Si"], "cartesian_positions_angstrom": [[-3.793, 8.251, -15.992], [0.148, 5.497, -15.92], [-3.534, 10.858, -15.442], [0.409, 8.102, -15.26], [-4.022, 5.671, -15.26], [-0.082, 2.906, -15.237], [-1.834, 6.878, -14.722], [2.112, 4.079, -14.702], [-5.997, 7.029, -14.069], [2.439, 6.609, -14.065], [-1.626, 9.512, -13.991], [-2.086, 4.268, -13.909], [-3.807, 8.249, -13.288], [0.119, 5.829, -13.16], [-3.62, 10.908, -12.476], [-1.452, 7.545, -12.098], [-3.913, 4.256, -11.947], [-2.264, 2.325, -11.856], [1.58, 2.476, -11.754], [-0.231, 4.091, -11.612], [-1.969, 6.941, -9.862], [-3.886, 11.233, -9.946], [-3.936, 5.613, -9.878], [1.919, 6.879, -9.747], [-5.856, 7.002, -9.702], [-0.063, 5.565, -9.677], [-1.963, 8.325, -7.901], [-1.978, 2.701, -7.823], [-5.859, 8.325, -7.768], [-3.914, 9.764, -7.962], [-3.915, 4.172, -7.9], [-0.009, 4.117, -7.768], [-3.918, 5.599, -5.905], [-1.972, 6.968, -5.925], [0.012, 0.039, -5.926], [-5.878, 6.937, -5.869], [-0.017, 5.617, -5.867], [1.96, 6.926, -5.877], [-3.93, 4.171, -3.931], [-1.965, 8.293, -3.931], [-3.93, 9.732, -3.931], [-5.896, 8.293, -3.931], [0.0, 4.171, -3.931], [-1.965, 2.732, -3.931], [-3.93, 5.61, -1.965], [-1.965, 6.951, -1.965], [0.0, 0.049, -1.965], [-5.896, 6.951, -1.965], [0.0, 5.61, -1.965], [1.965, 6.951, -1.965], [-3.93, 4.171, 0.0], [-1.965, 8.293, 0.0], [-3.93, 9.732, 0.0], [-5.896, 8.293, 0.0], [0.0, 4.171, 0.0], [-1.965, 2.732, 0.0], [-3.93, 5.61, 1.965], [-1.965, 6.951, 1.965], [0.0, 0.049, 1.965], [-5.896, 6.951, 1.965], [0.0, 5.61, 1.965], [1.965, 6.951, 1.965], [-3.93, 4.171, 3.931], [-1.965, 8.293, 3.931], [-3.93, 9.732, 3.931], [-5.896, 8.293, 3.931], [0.0, 4.171, 3.931], [-1.965, 2.732, 3.931], [-3.937, 5.602, 5.895], [-1.971, 6.935, 5.871], [-0.004, 0.032, 5.92], [-5.903, 6.942, 5.884], [-0.004, 5.596, 5.913], [1.965, 6.934, 5.874], [-3.932, 4.148, 7.866], [-3.936, 9.707, 7.921], [-0.009, 4.193, 7.924], [-1.973, 8.281, 7.806], [-5.925, 8.295, 7.821], [-1.943, 2.721, 7.81], [-3.97, 5.651, 9.794], [1.993, 6.907, 9.744], [-1.992, 6.949, 9.754], [-5.926, 6.964, 9.779], [-3.912, 11.122, 9.934], [-0.007, 5.609, 9.958], [-1.884, 2.821, 11.549], [-3.926, 4.102, 11.711], [-5.965, 8.383, 11.672], [-2.031, 8.329, 11.662], [0.009, 4.262, 12.026], [-4.016, 9.783, 12.148], [-6.033, 6.678, 13.258], [-1.794, 6.678, 13.338], [1.779, 7.068, 13.437], [-4.001, 5.455, 13.786], [0.235, 5.473, 14.493], [3.604, 5.732, 14.534], [-0.339, 8.341, 14.578], [-3.598, 8.075, 14.592], [-1.925, 4.042, 15.189], [-5.945, 7.005, 15.477], [2.205, 3.904, 15.771], [-2.316, 9.932, 15.865], [1.642, 7.15, 16.0], [-1.653, 6.661, 16.046], [-3.984, 5.524, 16.613], [0.008, 2.731, 16.689], [-0.265, 8.49, 17.24], [0.241, 5.315, 17.233], [3.638, 5.684, 17.238], [-3.69, 8.123, 17.242], [-1.99, 4.124, 17.884], [-5.908, 6.893, 17.974], [1.616, 7.125, 18.677], [-2.312, 9.906, 18.645], [-1.667, 6.676, 18.686], [2.257, 3.897, 18.629], [-0.026, 2.722, 19.398], [-3.955, 5.512, 19.39], [0.344, 5.236, 20.023], [-3.582, 8.033, 20.049], [-0.398, 8.562, 20.04], [3.53, 5.768, 20.046], [-1.995, 4.124, 20.684], [-5.922, 6.899, 20.701], [1.662, 7.098, 21.346], [-2.27, 9.874, 21.346], [-1.712, 6.714, 21.355], [2.222, 3.931, 21.333], [-3.951, 5.518, 21.996], [-0.026, 2.726, 21.984], [-0.346, 8.549, 22.729], [3.595, 5.752, 22.744], [-3.636, 8.055, 22.75], [0.285, 5.264, 22.688], [-2.0, 4.126, 23.479], [-5.908, 6.89, 23.483], [-1.618, 6.649, 24.071], [2.317, 3.845, 24.093], [-2.353, 9.939, 24.138], [1.557, 7.179, 24.052]]}, "structure_relaxed_in_r2scan": {"lattice_angstrom": [[3.93, 5.561, 0.0], [-7.861, 5.561, 0.0], [-4.114, -0.001, 40.819]], "species": ["Ta", "Ta", "Si", "Si", "Si", "Si", "Si", "Si", "Ta", "Ta", "Ta", "Ta", "Si", "Si", "As", "Ga", "As", "Ga", "Ga", "As", "P", "Ga", "Ga", "P", "P", "Ga", "Ga", "Ga", "Ga", "As", "As", "As", "Ga", "P", "Ga", "P", "Ga", "P", "As", "Ga", "As", "Ga", "As", "Ga", "Ga", "P", "Ga", "P", "Ga", "P", "As", "Ga", "As", "Ga", "As", "Ga", "Ga", "P", "Ga", "P", "Ga", "P", "As", "Ga", "As", "Ga", "As", "Ga", "Ga", "P", "Ga", "P", "Ga", "P", "As", "As", "As", "Ga", "Ga", "Ga", "Ga", "P", "P", "P", "Ga", "Ga", "Ga", "As", "Ga", "Ga", "As", "As", "P", "P", "P", "Ga", "Ta", "Ta", "Ta", "Ta", "Ga", "Si", "Si", "Si", "Si", "Si", "Ta", "Ta", "Si", "Si", "Si", "Si", "Si", "Si", "Ta", "Ta", "Ta", "Ta", "Si", "Si", "Si", "Si", "Si", "Si", "Ta", "Ta", "Si", "Si", "Si", "Si", "Si", "Si", "Ta", "Ta", "Ta", "Ta", "Si", "Si", "Si", "Si", "Si", "Si"], "cartesian_positions_angstrom": [[-3.754, 8.269, -15.953], [0.179, 5.504, -15.907], [-3.546, 10.849, -15.403], [0.412, 8.11, -15.243], [-4.015, 5.68, -15.224], [-0.048, 2.902, -15.22], [-1.817, 6.871, -14.679], [2.124, 4.074, -14.688], [-6.0, 6.982, -14.035], [2.441, 6.653, -14.047], [-1.619, 9.53, -13.974], [-2.066, 4.227, -13.881], [-3.843, 8.319, -13.237], [0.138, 5.846, -13.152], [-3.679, 10.864, -12.47], [-1.505, 7.574, -12.06], [-3.878, 4.211, -11.924], [-2.201, 2.342, -11.798], [1.589, 2.542, -11.756], [-0.226, 4.137, -11.573], [-1.995, 6.936, -9.83], [-3.893, 11.19, -9.954], [-3.957, 5.601, -9.874], [1.93, 6.871, -9.726], [-5.88, 6.99, -9.721], [-0.076, 5.592, -9.654], [-1.982, 8.325, -7.883], [-1.984, 2.708, -7.821], [-5.869, 8.307, -7.787], [-3.93, 9.761, -7.94], [-3.931, 4.167, -7.895], [-0.01, 4.116, -7.765], [-3.926, 5.595, -5.908], [-1.976, 6.964, -5.919], [0.005, 0.044, -5.922], [-5.882, 6.942, -5.87], [-0.017, 5.617, -5.867], [1.958, 6.935, -5.875], [-3.93, 4.171, -3.931], [-1.965, 8.293, -3.931], [-3.93, 9.732, -3.931], [-5.896, 8.293, -3.931], [0.0, 4.171, -3.931], [-1.965, 2.732, -3.931], [-3.93, 5.61, -1.965], [-1.965, 6.951, -1.965], [0.0, 0.049, -1.965], [-5.896, 6.951, -1.965], [0.0, 5.61, -1.965], [1.965, 6.951, -1.965], [-3.93, 4.171, 0.0], [-1.965, 8.293, 0.0], [-3.93, 9.732, 0.0], [-5.896, 8.293, 0.0], [0.0, 4.171, 0.0], [-1.965, 2.732, 0.0], [-3.93, 5.61, 1.965], [-1.965, 6.951, 1.965], [0.0, 0.049, 1.965], [-5.896, 6.951, 1.965], [0.0, 5.61, 1.965], [1.965, 6.951, 1.965], [-3.93, 4.171, 3.931], [-1.965, 8.293, 3.931], [-3.93, 9.732, 3.931], [-5.896, 8.293, 3.931], [0.0, 4.171, 3.931], [-1.965, 2.732, 3.931], [-3.936, 5.603, 5.903], [-1.969, 6.942, 5.857], [-0.002, 0.041, 5.924], [-5.899, 6.955, 5.882], [-0.002, 5.603, 5.916], [1.966, 6.949, 5.872], [-3.934, 4.161, 7.871], [-3.933, 9.74, 7.923], [-0.007, 4.214, 7.922], [-1.98, 8.296, 7.782], [-5.917, 8.318, 7.816], [-1.942, 2.736, 7.81], [-3.977, 5.672, 9.802], [1.995, 6.934, 9.738], [-1.991, 6.958, 9.71], [-5.92, 7.002, 9.769], [-3.908, 11.157, 9.953], [0.003, 5.632, 9.96], [-1.866, 2.831, 11.56], [-3.94, 4.106, 11.713], [-5.914, 8.421, 11.671], [-2.067, 8.326, 11.618], [0.03, 4.296, 12.026], [-3.98, 9.843, 12.125], [-5.909, 6.727, 13.304], [-1.808, 6.736, 13.323], [1.822, 7.124, 13.475], [-3.885, 5.408, 13.801], [0.286, 5.468, 14.553], [3.596, 5.756, 14.585], [-0.345, 8.311, 14.644], [-3.643, 7.989, 14.678], [-1.856, 3.984, 15.179], [-5.98, 6.987, 15.526], [2.207, 3.915, 15.819], [-2.315, 9.889, 15.891], [1.663, 7.158, 16.017], [-1.63, 6.592, 16.069], [-3.969, 5.536, 16.64], [0.006, 2.687, 16.774], [-0.291, 8.474, 17.304], [0.263, 5.307, 17.284], [3.638, 5.635, 17.279], [-3.691, 8.131, 17.295], [-1.995, 4.113, 17.937], [-5.908, 6.868, 18.039], [1.644, 7.114, 18.726], [-2.294, 9.869, 18.697], [-1.676, 6.663, 18.733], [2.24, 3.886, 18.69], [-0.021, 2.704, 19.476], [-3.948, 5.498, 19.456], [0.335, 5.241, 20.086], [-3.59, 8.008, 20.106], [-0.387, 8.541, 20.107], [3.551, 5.737, 20.107], [-1.982, 4.105, 20.763], [-5.913, 6.885, 20.782], [1.67, 7.08, 21.416], [-2.276, 9.866, 21.414], [-1.696, 6.702, 21.415], [2.224, 3.912, 21.407], [-3.948, 5.494, 22.059], [-0.017, 2.707, 22.072], [-0.341, 8.522, 22.818], [3.6, 5.716, 22.826], [-3.636, 8.038, 22.83], [0.292, 5.254, 22.77], [-1.989, 4.107, 23.554], [-5.916, 6.875, 23.556], [-1.632, 6.642, 24.166], [2.314, 3.853, 24.204], [-2.331, 9.901, 24.234], [1.572, 7.141, 24.163]]}}, {"contact_face": "(10-10)", "contact_strains_percent": [-2.1, -5.0], "area_angstrom2": 87.4, "formula": "As28Ga56P28Si59Ta33", "electron_barrier_eV": 1.12, "hole_barrier_eV": 0.68, "interface_energy_J_per_m2": 1.6, "k_mesh": [4, 2, 1], "largest_force_eV_per_angstrom": 0.093, "relaxation_settled": true, "thickest_mixed_layer_angstrom": 0.0, "contact_atoms": 92, "contact_atoms_over_3.6_angstrom_from_the_semiconductors": 60, "structure_from_the_learned_potential": {"lattice_angstrom": [[7.861, 0.0, 0.0], [0.0, 11.122, 0.0], [0.629, -0.884, 42.264]], "species": ["Ta", "Ta", "Ta", "Si", "Si", "Si", "Si", "Si", "Si", "Si", "Si", "Si", "Ta", "Ta", "Ta", "Ta", "Ta", "Ta", "Si", "Si", "Si", "P", "P", "Ga", "Ga", "P", "Ga", "P", "Ga", "Ga", "Ga", "As", "As", "Ga", "As", "Ga", "As", "P", "P", "Ga", "Ga", "P", "P", "Ga", "Ga", "Ga", "Ga", "Ga", "Ga", "As", "As", "As", "As", "Ga", "P", "Ga", "P", "Ga", "P", "Ga", "P", "As", "Ga", "As", "Ga", "As", "Ga", "As", "Ga", "Ga", "P", "Ga", "P", "Ga", "P", "Ga", "P", "As", "Ga", "As", "Ga", "As", "Ga", "As", "Ga", "Ga", "P", "Ga", "P", "Ga", "P", "Ga", "P", "As", "Ga", "As", "Ga", "As", "Ga", "As", "Ga", "Ga", "P", "Ga", "P", "Ga", "P", "Ga", "P", "As", "As", "As", "Ga", "As", "Ga", "Ga", "Ga", "Ga", "P", "Ga", "Ga", "P", "Ga", "P", "P", "Ga", "Ga", "As", "As", "As", "Ga", "Ga", "As", "Si", "Si", "Ta", "Ta", "Ta", "Ta", "Ta", "Ta", "Si", "Si", "Si", "Si", "Si", "Si", "Si", "Si", "Si", "Ta", "Ta", "Ta", "Si", "Si", "Si", "Si", "Si", "Si", "Si", "Si", "Si", "Ta", "Ta", "Ta", "Ta", "Ta", "Ta", "Si", "Si", "Si", "Si", "Si", "Si", "Si", "Si", "Si", "Ta", "Ta", "Ta", "Si", "Si", "Si", "Si", "Si", "Si", "Si", "Si", "Si", "Ta", "Ta", "Ta", "Ta", "Ta", "Ta", "Si", "Si", "Si", "Si", "Si", "Si", "Si", "Si", "Si"], "cartesian_positions_angstrom": [[3.757, 2.62, -17.97], [1.145, 6.334, -17.961], [6.398, 10.037, -17.938], [5.341, 7.823, -17.355], [2.211, 8.538, -17.344], [0.083, 4.142, -17.254], [4.802, 4.822, -17.249], [2.726, 0.429, -17.211], [7.425, 1.088, -17.142], [7.732, 8.179, -16.681], [5.054, 0.739, -16.57], [2.432, 4.547, -16.51], [1.344, 2.308, -15.871], [6.548, 6.03, -15.878], [3.973, 9.577, -15.865], [3.603, 6.769, -15.85], [6.151, 2.972, -15.809], [1.023, 10.333, -15.818], [3.702, 2.768, -15.317], [6.456, 9.753, -15.189], [1.13, 6.427, -15.161], [2.057, 8.412, -14.36], [5.554, 7.776, -14.292], [0.093, 4.295, -14.243], [4.619, 4.825, -14.198], [1.913, 1.145, -13.74], [4.089, 11.194, -13.691], [5.938, 1.596, -13.605], [7.657, 11.186, -13.436], [1.971, 8.521, -11.905], [5.747, 8.297, -11.87], [3.956, 4.104, -11.881], [0.085, 4.113, -11.8], [1.977, 2.605, -11.752], [3.941, 9.859, -11.665], [5.947, 2.752, -11.598], [7.737, 9.666, -11.61], [1.996, 7.007, -9.986], [5.878, 6.904, -9.94], [3.906, 5.591, -9.938], [0.051, 5.656, -9.923], [1.974, 1.347, -9.752], [5.916, 1.391, -9.691], [7.847, 11.151, -9.699], [3.96, 11.194, -9.681], [5.9, 8.246, -7.907], [1.982, 8.268, -7.915], [1.956, 2.758, -7.851], [5.905, 2.795, -7.816], [0.015, 4.227, -7.906], [3.915, 4.199, -7.908], [3.948, 9.688, -7.809], [0.006, 9.678, -7.803], [7.861, 0.045, -5.878], [5.895, 6.936, -5.912], [7.869, 5.612, -5.902], [5.9, 1.403, -5.888], [3.935, 0.05, -5.878], [1.97, 6.95, -5.919], [3.926, 5.603, -5.909], [1.964, 1.394, -5.899], [7.861, 9.732, -3.931], [5.896, 8.293, -3.931], [7.861, 4.171, -3.931], [5.896, 2.732, -3.931], [3.93, 9.732, -3.931], [1.965, 8.293, -3.931], [3.93, 4.171, -3.931], [1.965, 2.732, -3.931], [7.861, 0.049, -1.965], [5.896, 6.951, -1.965], [7.861, 5.61, -1.965], [5.896, 1.39, -1.965], [3.93, 0.049, -1.965], [1.965, 6.951, -1.965], [3.93, 5.61, -1.965], [1.965, 1.39, -1.965], [7.861, 9.732, 0.0], [5.896, 8.293, 0.0], [7.861, 4.171, 0.0], [5.896, 2.732, 0.0], [3.93, 9.732, 0.0], [1.965, 8.293, 0.0], [3.93, 4.171, 0.0], [1.965, 2.732, 0.0], [7.861, 0.049, 1.965], [5.896, 6.951, 1.965], [7.861, 5.61, 1.965], [5.896, 1.39, 1.965], [3.93, 0.049, 1.965], [1.965, 6.951, 1.965], [3.93, 5.61, 1.965], [1.965, 1.39, 1.965], [7.861, 9.732, 3.931], [5.896, 8.293, 3.931], [7.861, 4.171, 3.931], [5.896, 2.732, 3.931], [3.93, 9.732, 3.931], [1.965, 8.293, 3.931], [3.93, 4.171, 3.931], [1.965, 2.732, 3.931], [7.859, 0.095, 5.866], [5.896, 6.896, 5.839], [7.86, 5.555, 5.932], [5.876, 1.415, 5.928], [3.911, 0.074, 5.881], [1.967, 6.895, 5.856], [3.933, 5.552, 5.942], [1.963, 1.437, 5.926], [0.005, 9.734, 7.76], [3.923, 9.72, 7.8], [7.838, 4.109, 7.951], [5.898, 8.34, 7.679], [3.941, 4.174, 8.009], [1.941, 8.298, 7.739], [1.988, 2.731, 7.958], [5.879, 2.684, 7.972], [0.039, 11.098, 9.738], [5.855, 7.086, 9.63], [7.714, 5.67, 9.799], [3.939, 11.078, 9.806], [1.835, 6.95, 9.668], [3.89, 5.811, 9.84], [2.009, 1.307, 9.864], [5.946, 1.302, 9.932], [1.726, 8.227, 11.614], [5.951, 8.284, 11.662], [3.863, 9.546, 11.799], [7.817, 9.854, 11.808], [7.384, 5.159, 12.251], [6.627, 1.861, 12.254], [1.989, 1.667, 12.251], [4.062, 5.507, 12.31], [4.312, 1.837, 13.249], [1.794, 5.396, 13.261], [5.543, 3.947, 13.92], [2.972, 7.576, 13.897], [0.317, 11.35, 13.937], [5.879, 6.856, 13.931], [3.24, 10.773, 13.945], [0.589, 3.257, 13.959], [5.728, 11.01, 14.558], [0.456, 7.348, 14.602], [3.069, 3.567, 14.664], [4.659, 8.899, 15.213], [1.557, 9.413, 15.221], [6.8, 1.98, 15.344], [1.957, 1.5, 15.369], [4.2, 5.693, 15.376], [7.215, 5.175, 15.395], [1.78, 5.453, 16.002], [4.387, 1.73, 16.021], [7.026, 9.156, 16.028], [5.463, 3.927, 16.659], [0.23, 11.351, 16.649], [2.865, 7.677, 16.588], [0.691, 3.248, 16.653], [3.324, 10.638, 16.624], [5.946, 6.957, 16.638], [0.483, 7.297, 17.275], [3.079, 3.594, 17.303], [5.703, 11.007, 17.282], [7.213, 5.124, 18.092], [1.974, 1.416, 18.09], [4.598, 8.83, 18.071], [4.195, 5.767, 18.083], [6.811, 2.053, 18.098], [1.577, 9.474, 18.073], [1.774, 5.445, 18.828], [4.39, 1.733, 18.838], [7.016, 9.151, 18.823], [5.902, 7.026, 19.506], [0.654, 3.314, 19.521], [3.278, 10.729, 19.511], [5.508, 3.86, 19.52], [0.271, 11.276, 19.519], [2.89, 7.574, 19.501], [0.466, 7.3, 20.156], [3.081, 3.59, 20.168], [5.704, 11.004, 20.162], [4.152, 5.791, 20.806], [6.772, 2.078, 20.82], [1.535, 9.502, 20.809], [7.255, 5.1, 20.814], [2.014, 1.392, 20.818], [4.637, 8.81, 20.804], [7.018, 9.156, 21.493], [1.777, 5.445, 21.49], [4.395, 1.735, 21.498], [5.906, 6.976, 22.23], [0.658, 3.265, 22.252], [3.287, 10.684, 22.249], [2.886, 7.629, 22.231], [5.499, 3.907, 22.246], [0.265, 11.325, 22.252], [0.466, 7.303, 23.004], [3.074, 3.585, 23.028], [5.71, 11.004, 23.042], [4.593, 8.884, 23.68], [7.205, 5.156, 23.673], [1.948, 1.452, 23.707], [4.201, 5.716, 23.672], [6.827, 2.002, 23.71], [1.592, 9.449, 23.701]]}, "structure_relaxed_in_r2scan": {"lattice_angstrom": [[7.861, 0.0, 0.0], [0.0, 11.122, 0.0], [0.62, -0.874, 42.342]], "species": ["Ta", "Ta", "Ta", "Si", "Si", "Si", "Si", "Si", "Si", "Si", "Si", "Si", "Ta", "Ta", "Ta", "Ta", "Ta", "Ta", "Si", "Si", "Si", "P", "P", "Ga", "Ga", "P", "Ga", "P", "Ga", "Ga", "Ga", "As", "As", "Ga", "As", "Ga", "As", "P", "P", "Ga", "Ga", "P", "P", "Ga", "Ga", "Ga", "Ga", "Ga", "Ga", "As", "As", "As", "As", "Ga", "P", "Ga", "P", "Ga", "P", "Ga", "P", "As", "Ga", "As", "Ga", "As", "Ga", "As", "Ga", "Ga", "P", "Ga", "P", "Ga", "P", "Ga", "P", "As", "Ga", "As", "Ga", "As", "Ga", "As", "Ga", "Ga", "P", "Ga", "P", "Ga", "P", "Ga", "P", "As", "Ga", "As", "Ga", "As", "Ga", "As", "Ga", "Ga", "P", "Ga", "P", "Ga", "P", "Ga", "P", "As", "As", "As", "Ga", "As", "Ga", "Ga", "Ga", "Ga", "P", "Ga", "Ga", "P", "Ga", "P", "P", "Ga", "Ga", "As", "As", "As", "Ga", "Ga", "As", "Si", "Si", "Ta", "Ta", "Ta", "Ta", "Ta", "Ta", "Si", "Si", "Si", "Si", "Si", "Si", "Si", "Si", "Si", "Ta", "Ta", "Ta", "Si", "Si", "Si", "Si", "Si", "Si", "Si", "Si", "Si", "Ta", "Ta", "Ta", "Ta", "Ta", "Ta", "Si", "Si", "Si", "Si", "Si", "Si", "Si", "Si", "Si", "Ta", "Ta", "Ta", "Si", "Si", "Si", "Si", "Si", "Si", "Si", "Si", "Si", "Ta", "Ta", "Ta", "Ta", "Ta", "Ta", "Si", "Si", "Si", "Si", "Si", "Si", "Si", "Si", "Si"], "cartesian_positions_angstrom": [[3.772, 2.612, -17.96], [1.163, 6.326, -17.974], [6.414, 10.042, -17.997], [5.371, 7.824, -17.36], [2.22, 8.535, -17.321], [0.087, 4.117, -17.273], [4.809, 4.832, -17.263], [2.763, 0.401, -17.225], [7.43, 1.094, -17.144], [7.746, 8.177, -16.675], [5.086, 0.726, -16.607], [2.425, 4.569, -16.501], [1.376, 2.302, -15.873], [6.569, 5.999, -15.9], [4.006, 9.572, -15.874], [3.658, 6.761, -15.842], [6.156, 2.992, -15.838], [1.044, 10.375, -15.793], [3.691, 2.885, -15.268], [6.477, 9.781, -15.234], [1.157, 6.418, -15.151], [2.069, 8.4, -14.36], [5.595, 7.818, -14.339], [0.102, 4.271, -14.22], [4.677, 4.883, -14.151], [1.805, 1.122, -13.714], [4.011, 11.138, -13.709], [5.825, 1.605, -13.612], [7.552, 11.176, -13.433], [1.962, 8.487, -11.907], [5.748, 8.301, -11.896], [3.948, 4.121, -11.896], [0.084, 4.096, -11.798], [1.98, 2.59, -11.736], [3.925, 9.852, -11.657], [5.932, 2.749, -11.593], [7.731, 9.672, -11.601], [1.976, 7.004, -9.972], [5.862, 6.904, -9.952], [3.888, 5.593, -9.933], [0.032, 5.657, -9.926], [1.972, 1.34, -9.737], [5.912, 1.386, -9.689], [7.846, 11.157, -9.696], [3.958, 11.192, -9.677], [5.895, 8.238, -7.917], [1.977, 8.266, -7.911], [1.951, 2.76, -7.842], [5.903, 2.79, -7.812], [0.008, 4.227, -7.909], [3.913, 4.194, -7.907], [3.945, 9.686, -7.806], [0.0, 9.676, -7.803], [7.859, 0.045, -5.881], [5.896, 6.938, -5.912], [7.869, 5.612, -5.905], [5.899, 1.4, -5.884], [3.935, 0.05, -5.881], [1.971, 6.95, -5.913], [3.927, 5.604, -5.912], [1.963, 1.391, -5.894], [7.861, 9.732, -3.931], [5.896, 8.293, -3.931], [7.861, 4.171, -3.931], [5.896, 2.732, -3.931], [3.93, 9.732, -3.931], [1.965, 8.293, -3.931], [3.93, 4.171, -3.931], [1.965, 2.732, -3.931], [7.861, 0.049, -1.965], [5.896, 6.951, -1.965], [7.861, 5.61, -1.965], [5.896, 1.39, -1.965], [3.93, 0.049, -1.965], [1.965, 6.951, -1.965], [3.93, 5.61, -1.965], [1.965, 1.39, -1.965], [7.861, 9.732, 0.0], [5.896, 8.293, 0.0], [7.861, 4.171, 0.0], [5.896, 2.732, 0.0], [3.93, 9.732, 0.0], [1.965, 8.293, 0.0], [3.93, 4.171, 0.0], [1.965, 2.732, 0.0], [7.861, 0.049, 1.965], [5.896, 6.951, 1.965], [7.861, 5.61, 1.965], [5.896, 1.39, 1.965], [3.93, 0.049, 1.965], [1.965, 6.951, 1.965], [3.93, 5.61, 1.965], [1.965, 1.39, 1.965], [7.861, 9.732, 3.931], [5.896, 8.293, 3.931], [7.861, 4.171, 3.931], [5.896, 2.732, 3.931], [3.93, 9.732, 3.931], [1.965, 8.293, 3.931], [3.93, 4.171, 3.931], [1.965, 2.732, 3.931], [7.862, 0.101, 5.863], [5.898, 6.906, 5.841], [7.858, 5.562, 5.931], [5.877, 1.411, 5.922], [3.911, 0.08, 5.876], [1.971, 6.896, 5.849], [3.939, 5.56, 5.941], [1.965, 1.437, 5.922], [0.012, 9.735, 7.755], [3.919, 9.72, 7.794], [7.833, 4.107, 7.937], [5.9, 8.343, 7.689], [3.946, 4.176, 7.996], [1.943, 8.296, 7.731], [1.991, 2.738, 7.949], [5.876, 2.677, 7.965], [0.068, 11.098, 9.737], [5.85, 7.092, 9.633], [7.705, 5.659, 9.796], [3.937, 11.101, 9.785], [1.831, 6.928, 9.632], [3.891, 5.801, 9.847], [2.019, 1.337, 9.87], [5.964, 1.296, 9.934], [1.689, 8.195, 11.565], [5.902, 8.314, 11.65], [3.776, 9.544, 11.77], [7.801, 9.837, 11.804], [7.353, 5.172, 12.248], [6.602, 1.862, 12.234], [2.019, 1.676, 12.255], [4.051, 5.47, 12.313], [4.336, 1.827, 13.242], [1.77, 5.443, 13.187], [5.564, 3.946, 13.918], [2.993, 7.59, 13.881], [0.368, 11.373, 13.915], [5.833, 6.88, 13.903], [3.234, 10.792, 13.947], [0.576, 3.272, 13.958], [5.751, 11.01, 14.538], [0.438, 7.388, 14.545], [3.069, 3.555, 14.557], [4.651, 8.927, 15.205], [1.57, 9.413, 15.218], [6.82, 1.981, 15.33], [1.962, 1.536, 15.359], [4.21, 5.667, 15.357], [7.198, 5.215, 15.355], [1.775, 5.461, 15.937], [4.395, 1.732, 16.009], [7.033, 9.164, 16.001], [5.487, 3.93, 16.637], [0.249, 11.371, 16.633], [2.875, 7.678, 16.576], [0.681, 3.257, 16.637], [3.317, 10.633, 16.596], [5.938, 6.968, 16.631], [0.482, 7.298, 17.264], [3.083, 3.603, 17.297], [5.713, 11.012, 17.289], [7.223, 5.129, 18.1], [1.986, 1.423, 18.1], [4.604, 8.839, 18.081], [4.195, 5.775, 18.085], [6.815, 2.062, 18.11], [1.575, 9.472, 18.082], [1.78, 5.453, 18.836], [4.4, 1.739, 18.843], [7.021, 9.159, 18.837], [5.896, 7.03, 19.535], [0.654, 3.323, 19.546], [3.276, 10.736, 19.537], [5.524, 3.871, 19.547], [0.286, 11.282, 19.544], [2.901, 7.576, 19.526], [0.47, 7.3, 20.181], [3.086, 3.595, 20.181], [5.712, 11.013, 20.191], [4.158, 5.8, 20.837], [6.778, 2.094, 20.854], [1.542, 9.504, 20.838], [7.257, 5.094, 20.846], [2.017, 1.39, 20.843], [4.64, 8.808, 20.834], [7.024, 9.157, 21.512], [1.782, 5.448, 21.521], [4.394, 1.745, 21.531], [5.915, 6.983, 22.282], [0.672, 3.271, 22.302], [3.285, 10.698, 22.299], [2.889, 7.633, 22.29], [5.503, 3.913, 22.296], [0.272, 11.322, 22.296], [0.476, 7.31, 23.044], [3.085, 3.593, 23.067], [5.71, 11.012, 23.066], [4.59, 8.882, 23.755], [7.211, 5.151, 23.749], [1.946, 1.44, 23.793], [4.216, 5.739, 23.755], [6.842, 2.01, 23.779], [1.604, 9.464, 23.781]]}}], "notes_on_the_results": {"notes": ["the search could add or remove atoms at the chemical potentials given, as if from a reservoir, and the interface energy includes what that gained; had the two crystals been their only source, with pure elements left over or the alloy's proportions shifted, the same cells would give 1.79 J/m², or less if those elements reacted in turn"]}, "run_times": ["structure search with the learned potential PET-MAD, 3 runs (142 to 224 atoms): 691 to 2,076 s each on 16 vCPUs (AMD EPYC).", "r²SCAN relaxation in our DFT code, 2 runs (142 to 204 atoms): 269 to 383 s each on 16 vCPUs (Intel Xeon).", "r²SCAN single point in our DFT code (142 atoms): 1,366 s on 16 vCPUs (Intel Xeon).", "r²SCAN single point in our DFT code (204 atoms): 213 s on 60 vCPUs (Intel Xeon)."]}